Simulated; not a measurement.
{"formula": "K14Ba2O9", "space_group": "P-3", "property": "electric field gradients and quadrupole couplings", "method": {"name": "r²SCAN", "program": "dft", "known_error": "In our tests on 74 crystals, 83 quadrupole couplings of various elements lay typically 10% from the measured ones, and within 25% four times in five, though small ones can be far off."}, "notes": ["The gradients are for atoms at rest. Vzz is the tensor's principal value of largest size. A coupling is the size of eQVzz/h, for the isotope's tabulated quadrupole moment Q (Stone, IAEA, INDC(NDS)-0833, 2021). A site's number counts its element's sites in the structure's order.", "The remaining notes are on the crystal's structure and ground state.", "The gap in r²SCAN is typically 20 to 30% too narrow, by our tests."], "caution": "Some of these results are doubtful; see the notes after them.", "values": {"sites": {"K1": {"Vzz_1e21_V_per_m2": -0.055, "asymmetry": 0.0, "Vzz_axis": "along c (towards a neighbouring O)", "isotope": "39K", "quadrupole_coupling_size_MHz": 0.08, "highest_NQR_line_MHz": 0.04}, "K2": {"Vzz_1e21_V_per_m2": 3.17, "asymmetry": 0.97, "isotope": "39K", "quadrupole_coupling_size_MHz": 4.62, "highest_NQR_line_MHz": 2.65}, "K3": {"Vzz_1e21_V_per_m2": 2.44, "asymmetry": 0.92, "Vzz_axis": "at 87° to its shortest bond (to O)", "isotope": "39K", "quadrupole_coupling_size_MHz": 3.56, "highest_NQR_line_MHz": 2.01}, "Ba": {"Vzz_1e21_V_per_m2": -2.31, "asymmetry": 0.0, "isotope": "137Ba", "quadrupole_coupling_size_MHz": 13.2, "highest_NQR_line_MHz": 6.58}, "O1": {"Vzz_1e21_V_per_m2": -0.5, "asymmetry": 0.0, "isotope": "17O", "quadrupole_coupling_size_MHz": 0.308, "highest_NQR_line_MHz": 0.092}, "O2": {"Vzz_1e21_V_per_m2": -1.48, "asymmetry": 0.0, "isotope": "17O", "quadrupole_coupling_size_MHz": 0.915, "highest_NQR_line_MHz": 0.275}, "O3": {"Vzz_1e21_V_per_m2": -2.42, "asymmetry": 0.6, "isotope": "17O", "quadrupole_coupling_size_MHz": 1.5, "highest_NQR_line_MHz": 0.424}}}, "structure": {"cell": {"a": 7.824, "c": 10.909}, "sites": [["K", "2c", 0, 0, 0.2567], ["K", "6g", 0.0511, 0.3591, 0.0918], ["K", "6g", 0.0676, 0.6937, 0.412], ["Ba", "2d", "1/3", "2/3", 0.7418], ["O", "1a", 0, 0, 0], ["O", "2d", "1/3", "2/3", 0.9739], ["O", "6g", 0.048, 0.7012, 0.6598]], "relaxed_in": "r²SCAN", "starting_structure": "a calculated one from the Alexandria database"}, "ground_state": {"method": "r²SCAN", "program": "dft", "energy_above_hull_meV_per_atom": 12, "magnetic_order": "none"}, "notes_on_the_results": {"notes": ["Where the asymmetry is near 1, Vzz's sign and axis say little."]}, "run_times": {"this_property": ["r²SCAN single point with electric field gradients (25 atoms, 81 k-points): 10 s on 16 vCPUs (Intel Xeon)."]}}